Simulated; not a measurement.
{"formula": "BaLaGaO4", "space_group": "P2_1/m", "property": "band gap under pressure", "method": {"name": "r²SCAN, from cells of slightly less and more volume with the shape and atoms relaxed, at 0 K", "program": "dft", "known_error": "In our tests of r²SCAN on nine mostly stiff crystals without moments, the gap's dE/d ln V was on average 1.0 eV from the measured one and its dE/dP 7 meV per GPa, though a soft crystal's error per GPa can be many times that."}, "notes": ["The remaining notes are on the crystal's structure and ground state.", "The gap in r²SCAN is typically 20 to 30% too narrow, by our tests."], "caution": "Some of these results are doubtful; see the notes after them.", "structure": {"cell": {"a": 5.876, "b": 5.872, "c": 7.283, "beta": 108.27}, "sites": [["Ba", "2e", 0.2078, 0.25, 0.4284], ["La", "2e", 0.2924, 0.25, 0.957], ["Ga", "2e", 0.7472, 0.25, 0.8164], ["O", "2e", 0.9427, 0.25, 0.6624], ["O", "2e", 0.9457, 0.25, 0.0698], ["O", "4f", 0.4682, 0.5115, 0.2178]], "relaxed_in": "r²SCAN", "starting_structure": "a calculated one from the Alexandria database"}, "values": {"gap_slope_with_pressure_meV_per_GPa": 62.5, "gap_slope_with_log_volume_eV": -3.53, "least_direct_gap_slope_with_log_volume_eV": -3.53, "hydrostatic_bulk_modulus_GPa": 56.4}, "ground_state": {"method": "r²SCAN", "program": "dft", "energy_above_hull_meV_per_atom": 96, "band_gap_eV": 4.24, "magnetic_order": "none"}, "notes_on_the_results": {"notes": ["With 2% less and more volume (steps of 0.02 in ln V), and the shape and atoms relaxed, the pressure changes by +1.19 and −1.06 GPa, which is a bulk modulus of 56.4 GPa. Each 1% of volume changes a by 0.31%, b by 0.50% and c by 0.11%, and the angles too.", "The r²SCAN gap changes by +68 meV when squeezed and by −73 meV when stretched, so dE/d ln V is −3.53 eV and dE/dP is 62.5 meV per GPa.", "The gap stays direct, so the least direct gap has nearly the same slope.", "In this method a strain lowers the structure's energy, so it is mechanically unstable, and these results are for it with its symmetry kept.", "The remaining notes are on the crystal's structure and ground state.", "The crystal lies 96 meV per atom above another structure of this formula, a measured one (COD 2002565) in space group P2_12_12_1."]}, "run_times": {"this_property": ["r²SCAN relaxation in a fixed cell, 7 runs (14 atoms, 160 k-points): from 7 s (2 steps) to 30 s (5 steps) on 16 vCPUs, summing to 97 s.", "r²SCAN single point with band energies (14 atoms, 40 k-points, bands at 68 k-points): 5 s on 16 vCPUs (AMD EPYC).", "r²SCAN single point with band energies, 2 runs (14 atoms, 40 k-points, bands at 50 k-points): 26 to 28 s each on 4 vCPUs (Intel Xeon).", "Together these used 31 vCPU-minutes."]}}